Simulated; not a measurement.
{"formula": "Bi2Se3", "space_group": "R-3m", "property": "point defect", "of": {"defect": "As on Se's site", "site": ["Se", "6c", 0, 0, 0.2145]}, "method": {"name": "HSE06 supercell at one k-point, with the atoms relaxed from where r²SCAN+rVV10 left them after a search in PBEsol, and corrected for its size, with r²SCAN+rVV10's changes of energy in a larger supercell of 95 atoms", "program": "VASP 6.6.1, with our DFT code for the band gap and the permittivities, and pydefect 0.10.1 for the correction", "known_error": "Only two deep acceptors' levels were checked, which were 0.06 and 0.13 eV deeper than measured; those tests had no larger supercell and no relaxation in the hybrid."}, "notes": ["Only the nearest neighbours are listed, so longer bonds may be left out. An element's sites are numbered in the order in which the structure lists them.", "The remaining notes are on the crystal's structure and ground state.", "Without spin–orbit coupling, the gap in r²SCAN+rVV10 of a compound of Pb, Bi or Po can be far wider than the real one, as it is in PbTe and Bi₂Te₃.", "With spin–orbit coupling a gap in r²SCAN+rVV10 is usually too narrow, so it needn't be nearer the real one than the gap without."], "values": {"host_band_gap_eV": 0.79}, "structure": {"cell": {"a": 4.144, "c": 29.345}, "sites": [["Bi", "6c", 0, 0, 0.3992], ["Se", "3a", 0, 0, 0], ["Se", "6c", 0, 0, 0.2145]], "relaxed_in": "r²SCAN+rVV10", "starting_structure": "a measured one from the Crystallography Open Database"}, "ground_state": {"method": "r²SCAN+rVV10", "program": "our DFT code", "energy_above_hull_meV_per_atom": 0, "magnetic_order": "none"}, "notes_on_the_results": {"notes": ["Charges from +1 to −1 were calculated, in a supercell of 50 atoms whose images lie 11.0 Å apart. There, at one mean-value k-point, away from Γ, VASP relaxed 19 defect structures with PBEsol, and then, with r²SCAN+rVV10, the best at each charge that the defect held. A relaxation stops, often at its first step in the second functional, once it is predicted to gain under 4 meV more in the first or 8 meV in the second, and that gain is counted. One that runs out of steps may have up to 50 meV left. The size correction (after Kumagai and Oba) uses a static permittivity of 14 to 81 by axis. Each of two sites of Se had its own search through the charges. The numbers here are for the site Se2, on which the defect costs least in r²SCAN+rVV10, to within 0.05 eV, at a charge of +1.", "VASP then relaxed the perfect cell and three of the defect's structures in HSE06, on the same lattice but without dispersion forces. The perfect cell's atoms moved by up to 0.04 Å, which gained 0.06 eV, and the defect's structures were given the same moves beforehand. The valence-band top is the perfect cell's highest level, moved by r²SCAN's step from its k-point to the true top. The gap of 0.79 eV is HSE06's by our DFT code on r²SCAN's structure, less the 0.03 eV by which relaxing narrowed it at the cell's k-point. Spin–orbit coupling is left out, and may narrow that gap by up to about 1 eV.", "With r²SCAN+rVV10, VASP also relaxed the states that are stable or nearly so in a larger supercell, of 95 atoms whose images lie 14.3 Å apart, and corrected them likewise. That changed their energies by +0.37 eV at +1, +0.03 eV at 0 and +0.02 eV at −1. HSE06 wasn't run in that cell, and its energies at those charges are given the same changes. A still larger cell might move a level by up to as much again, either way.", "As the Fermi level rises through the gap, the defect's charge goes from +1 to −1. (+1/−1) lies 0.19 eV above the valence-band top and 0.60 eV below the conduction-band bottom. It takes more than one electron at once (negative U), and there the charge 0 lies 0.15 eV higher.", "Counting from the valence-band top, the study from r²SCAN+rVV10's energies, in HSE06's gap of 0.82 eV on r²SCAN's structure, has (+1/−1) at 0.04 eV.", "At a charge of −1, it has 3 Bi at 2.79 Å, where Se had 3 Bi at 2.84 Å. At a charge of +1, it has 1 Se at 2.40 Å and 2 Bi at 2.83 to 2.89 Å, where Se had 3 Bi at 2.84 Å, and lies 0.6 Å off the site, and one Se atom has moved 0.8 Å towards the defect's site.", "The defect's own relaxation in HSE06 gained 0.04 eV at +1, 0.01 eV at 0 and 0.01 eV at −1.", "The levels on the other site are only for information, and are from r²SCAN+rVV10's energies in the first supercell, counted from HSE06's valence-band top. On Se1 it costs 0.12 eV more in mid-gap, and has (0/−1) shallow, under 0.01 eV from the valence-band top by a hydrogen-like model."]}, "run_times": {"this_property": ["Our DFT code, r²SCAN single point, 2 runs (5 atoms): 5 s (100 k-points) and 8 s (338 k-points) on 4 vCPUs (AMD EPYC).", "Our DFT code, r²SCAN single point with band energies, 3 runs (5 atoms): from 4 s (121 k-points, bands at 4 k-points) to 13 s (200 k-points, bands at 104 k-points) on 4 vCPUs (AMD EPYC), summing to 25 s.", "Our DFT code, HSE06 single point with band energies (5 atoms, 121 k-points, bands at 4 k-points): 66 s on 16 vCPUs (AMD EPYC).", "Our DFT code, r²SCAN DFPT Γ-point phonons, permittivity and Born charges with their ground state (5 atoms, 338 k-points, further k-points of its own for the field's response): 59 s on 16 vCPUs (AMD EPYC).", "pydefect, finite-size charge corrections, 21 runs: 2 to 4 s each on 4 vCPUs, summing to 52 s.", "Its runs, timed or not, include those on the perfect crystal, and the semilocal search for the defect's structures."]}}